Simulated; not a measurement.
{"material": "amorphous SiO₂/largely crystalline HfO₂ with an oxide layer of 75% Ta and 25% Nb", "family": "dipole layers between amorphous silica and largely crystalline hafnia", "design": {"dopant": "Ta", "codopant": "Nb", "share": 25}, "added_cations_1e14_per_cm2": {"Nb": 1.81, "Ta": 5.44}, "method": "Learned potentials made this structure. NEP89 quenched the two films, and PET-MAD relaxed them, and then, with every mass set to 25 u, melted the middle of the stack at 5000 K, held it at 3200 K for 4.5 ps, cooled it to 1400 K in 9 ps and then to 100 K, and relaxed it. r²SCAN at 500 eV (PAW, Γ point, dipole correction) then relaxed it for up to 12 steps, towards 0.12 eV/Å. Atoms tagged 0 stayed where the potentials put them, and those tagged 2 moved as one body. The undoped stacks' and crystalline oxides' values were calculated beforehand in the DFT code, with the same PAW files. A threshold shift is the vacuum step of a blank, which is the same stack with a layer of HfO₂, less this stack's.", "check_against_measurements": "This method missed its check: for six elements, differences between mean shifts were 0.32 V off, where 0.25 was allowed and predicting no change gives 0.44. That supports a large change's direction, and not its size. The other quantities are unchecked. No measured shift was compared for Nb.", "limits": "There is no silicon channel, gate metal or fixed charge, and the layer was put at the interface by hand. The potentials have no explicit long-range electrostatics. PET-MAD's energies favour large dipoles more than r²SCAN's do, so it probably exaggerates differences between layers. The slab's free faces can set its gap. The melt's height is fixed by an assumed volume for each oxide, which the added thickness mostly repeats.", "note": "This is one small glass. Its step scatters from glass to glass by 0.6 to 1.2 V, depending on the layer, so only the mean of many is a prediction. A state's shares are as the DFT code divides it among the atoms, and another division would give other shares.", "zero_of_the_shifts": "The blank only adds HfO₂ to HfO₂, which should shift nothing, yet its vacuum step lies 0.26 ± 0.05 V from that of the stack with no layer, for an unknown cause. So the zero of these shifts is unsure by about that much, and those from the blank were mostly more negative than the measured ones. This layer's mean shift is negative from the blank and positive from the stack with no layer, so the calculation doesn't show which way it moves a threshold.", "threshold_shift_of_all_cells_V": {"mean": -0.196, "standard_error": 0.076, "cells": 127, "mean_from_the_stack_with_no_layer": 0.067}, "r2SCAN": {"vacuum_step_hafnia_less_silica_eV": -1.379, "slab_gap_eV": 3.566, "highest_filled_state_shares": {"O": 0.96, "Si": 0.0, "Hf": 0.02, "Ta": 0.01, "Nb": 0.0}, "lowest_empty_state_shares": {"O": 0.32, "Si": 0.02, "Hf": 0.01, "Ta": 0.17, "Nb": 0.48}, "threshold_shift_V": 0.277, "largest_force_left_eV_per_angstrom": 0.155, "dopants": {"Nb": {"effective_coordination_number": 4.42, "oxygen_bond_angstrom": 1.887, "share_of_its_oxygens_on_Si": 0.44, "share_of_its_oxygens_on_Hf": 0.11}, "Ta": {"effective_coordination_number": 5.18, "oxygen_bond_angstrom": 1.955, "share_of_its_oxygens_on_Si": 0.26, "share_of_its_oxygens_on_Hf": 0.59}}, "Si_O_Si_bridges": 40, "oxygens_on_one_Si": 16, "O_O_bonds": 0}, "structure_from_the_learned_potentials": {"cell_angstrom": [10.5, 10.5, 30.0], "elements": "O Si O Si O O Si Si O Si O Si O O O O Si O O O O Si Si O O O Si O O O O O Si O O O O Si O O O O Si O O Si Si Si O O O Si O O Si O O O O O O Si Si O O O O O Si Si Si Si O O O O O Hf O Hf O Hf O O O O Hf O O O Hf O O O Hf Hf O O O O O Hf O O O Hf O O O O O Hf Hf Hf Hf Hf Hf O O Hf O O O O Hf Hf O Hf O O Hf O Hf O O O O Hf Hf Hf O O O O O O O O O O O Ta Ta Ta O O O Ta O Nb Ta Nb O O O O O Ta O O O O", "tags": "1100011110000011101010000110011010101000100101000000110010011111111111001212111211112212122112111112212212221221121221222122121222221111221212111111111111111111111111111111", "positions_angstrom": [[7.07, 10.307, 16.632], [7.074, 1.227, 10.804], [5.775, 4.204, 5.667], [0.482, 7.724, 6.31], [7.397, 4.171, 7.677], [2.519, 3.666, 10.117], [4.707, 10.176, 14.54], [10.279, 2.71, 16.285], [7.826, 2.238, 14.466], [7.151, 4.893, 6.23], [1.87, 5.605, 8.546], [2.647, 4.184, 8.556], [4.549, 8.046, 6.568], [10.038, 4.964, 7.542], [7.002, 2.497, 9.774], [7.247, 7.796, 9.984], [5.784, 7.03, 9.988], [0.224, 9.252, 5.766], [4.595, 8.074, 10.293], [6.677, 8.81, 7.681], [5.727, 1.219, 11.687], [1.114, 0.074, 6.218], [10.056, 5.0, 5.91], [2.691, 8.866, 8.471], [0.391, 0.531, 7.587], [9.966, 7.611, 11.878], [2.086, 3.055, 11.582], [0.072, 7.45, 7.886], [1.223, 1.496, 5.437], [10.054, 5.845, 10.019], [0.386, 0.348, 19.037], [8.544, 4.627, 5.406], [3.281, 8.97, 10.008], [0.797, 4.043, 5.43], [2.071, 4.157, 12.789], [3.434, 2.932, 5.722], [7.035, 10.359, 9.919], [5.918, 7.465, 7.199], [4.088, 4.281, 7.82], [10.306, 6.548, 5.428], [9.435, 1.326, 16.281], [8.363, 1.619, 7.772], [0.286, 5.98, 8.566], [0.606, 2.357, 11.689], [2.669, 10.062, 6.272], [6.543, 5.427, 12.188], [9.507, 0.617, 8.394], [7.537, 9.067, 9.027], [5.611, 6.534, 8.492], [2.092, 7.518, 6.258], [8.942, 9.605, 8.499], [4.738, 3.371, 6.624], [8.44, 1.314, 11.749], [10.002, 1.201, 9.776], [7.131, 2.637, 8.161], [1.788, 3.089, 7.684], [7.91, 6.263, 11.875], [5.706, 2.26, 7.394], [6.842, 6.506, 6.262], [4.748, 6.212, 15.962], [6.283, 10.426, 14.219], [10.047, 1.169, 11.366], [6.012, 6.092, 14.965], [5.661, 5.694, 10.864], [3.685, 10.481, 10.426], [2.146, 8.477, 11.072], [4.285, 8.831, 15.323], [0.126, 10.274, 11.967], [4.186, 0.739, 11.785], [9.468, 6.097, 11.526], [1.808, 2.898, 6.046], [3.081, 8.616, 6.906], [9.41, 9.272, 17.3], [2.04, 8.994, 24.59], [7.376, 0.164, 19.098], [5.54, 8.992, 24.586], [7.773, 8.232, 19.675], [0.495, 6.462, 20.396], [9.045, 2.709, 20.372], [3.791, 2.594, 24.152], [1.888, 2.744, 20.527], [3.589, 1.776, 20.461], [1.126, 2.74, 17.288], [7.034, 4.883, 15.24], [3.793, 4.064, 22.761], [7.292, 4.062, 22.77], [8.409, 4.048, 14.091], [2.049, 6.551, 24.534], [2.21, 0.18, 20.925], [0.29, 4.066, 22.773], [7.29, 2.59, 24.156], [6.626, 5.53, 18.798], [5.402, 0.172, 20.834], [9.04, 6.55, 24.541], [3.749, 6.8, 20.41], [9.19, 9.659, 19.271], [9.429, 3.991, 16.882], [6.818, 2.777, 18.724], [2.151, 5.438, 20.909], [2.044, 3.742, 24.582], [7.294, 1.337, 22.57], [5.896, 9.258, 19.5], [3.799, 6.592, 22.576], [0.283, 1.34, 22.575], [3.415, 3.268, 16.437], [5.543, 5.181, 23.058], [0.288, 9.312, 22.776], [7.293, 6.59, 22.579], [0.375, 7.464, 16.175], [3.789, 9.312, 22.769], [9.038, 3.741, 24.59], [2.397, 4.526, 17.649], [0.215, 1.722, 20.542], [3.792, 7.843, 24.163], [1.96, 9.427, 19.323], [0.29, 7.845, 24.17], [9.04, 5.182, 23.066], [9.097, 0.204, 21.007], [5.542, 1.298, 24.522], [7.29, 7.842, 24.166], [3.789, 1.337, 22.57], [9.106, 5.747, 20.85], [7.292, 9.309, 22.772], [5.542, 6.548, 24.536], [4.042, 7.796, 16.997], [0.289, 2.594, 24.16], [5.438, 5.28, 20.928], [5.541, 10.426, 23.053], [0.292, 6.593, 22.584], [9.038, 8.993, 24.594], [2.039, 10.429, 23.059], [5.538, 3.74, 24.583], [7.237, 6.476, 20.434], [2.143, 7.914, 20.676], [4.184, 0.84, 15.585], [8.918, 9.399, 14.972], [2.039, 1.302, 24.527], [9.039, 10.429, 23.06], [7.326, 1.674, 20.416], [2.043, 5.182, 23.06], [3.822, 3.53, 18.954], [9.036, 1.299, 24.533], [3.436, 6.178, 18.382], [3.947, 8.677, 19.01], [6.928, 7.483, 15.109], [3.25, 0.859, 18.537], [5.563, 7.756, 20.759], [5.489, 2.719, 20.817], [1.409, 6.781, 13.38], [1.061, 9.214, 14.259], [1.516, 5.175, 15.9], [5.617, 4.01, 19.325], [7.672, 8.41, 16.518], [10.002, 5.845, 16.789], [3.234, 2.009, 11.987], [2.072, 8.902, 17.278], [8.5, 6.827, 17.302], [0.949, 5.106, 13.999], [6.001, 8.258, 17.561], [0.906, 8.58, 12.492], [0.494, 9.326, 16.064], [7.901, 0.525, 15.144], [0.631, 5.559, 18.441], [7.119, 3.988, 12.556], [5.635, 6.057, 13.381], [10.491, 3.216, 14.707], [1.459, 0.558, 16.004], [2.88, 1.511, 16.761], [0.111, 8.251, 19.525], [9.666, 5.649, 14.861], [9.964, 4.91, 12.545], [3.971, 10.271, 13.081]]}, "structure_after_r2SCAN": {"cell_angstrom": [10.5, 10.5, 30.0], "elements": "O Si O Si O O Si Si O Si O Si O O O O Si O O O O Si Si O O O Si O O O O O Si O O O O Si O O O O Si O O Si Si Si O O O Si O O Si O O O O O O Si Si O O O O O Si Si Si Si O O O O O Hf O Hf O Hf O O O O Hf O O O Hf O O O Hf Hf O O O O O Hf O O O Hf O O O O O Hf Hf Hf Hf Hf Hf O O Hf O O O O Hf Hf O Hf O O Hf O Hf O O O O Hf Hf Hf O O O O O O O O O O O Ta Ta Ta O O O Ta O Nb Ta Nb O O O O O Ta O O O O", "tags": "1100011110000011101010000110011010101000100101000000110010011111111111001212111211112212122112111112212212221221121221222122121222221111221212111111111111111111111111111111", "positions_angstrom": [[7.548, 10.511, 16.451], [7.123, 1.269, 10.804], [5.775, 4.204, 5.667], [0.482, 7.724, 6.31], [7.397, 4.171, 7.677], [2.6, 3.638, 10.084], [5.113, 10.34, 14.439], [10.846, 2.773, 16.065], [8.279, 2.391, 14.696], [7.151, 4.893, 6.23], [1.87, 5.605, 8.546], [2.647, 4.184, 8.556], [4.549, 8.046, 6.568], [10.038, 4.964, 7.542], [7.064, 2.531, 9.77], [7.251, 7.799, 9.98], [5.809, 6.998, 10.0], [0.224, 9.252, 5.766], [4.574, 7.995, 10.309], [6.677, 8.81, 7.681], [5.759, 1.383, 11.646], [1.114, 0.074, 6.218], [10.056, 5.0, 5.91], [2.691, 8.866, 8.471], [0.391, 0.531, 7.587], [10.084, 7.747, 11.842], [2.136, 3.07, 11.537], [0.072, 7.45, 7.886], [1.223, 1.496, 5.437], [10.067, 5.896, 10.015], [0.888, 0.492, 18.93], [8.544, 4.627, 5.406], [3.352, 8.999, 9.976], [0.797, 4.043, 5.43], [2.283, 4.264, 12.635], [3.434, 2.932, 5.722], [7.071, 10.373, 9.953], [5.918, 7.465, 7.199], [4.088, 4.281, 7.82], [10.306, 6.548, 5.428], [10.281, 1.21, 15.919], [8.363, 1.619, 7.772], [0.286, 5.98, 8.566], [0.606, 2.492, 11.627], [2.669, 10.062, 6.272], [6.723, 5.481, 12.249], [9.507, 0.617, 8.394], [7.537, 9.067, 9.027], [5.611, 6.534, 8.492], [2.092, 7.518, 6.258], [8.942, 9.605, 8.499], [4.738, 3.371, 6.624], [8.471, 1.381, 11.781], [9.998, 1.184, 9.787], [7.131, 2.637, 8.161], [1.788, 3.089, 7.684], [8.04, 6.381, 11.929], [5.706, 2.26, 7.394], [6.842, 6.506, 6.262], [5.016, 6.363, 16.004], [6.684, 10.488, 13.98], [10.076, 1.258, 11.372], [6.285, 6.207, 15.007], [5.811, 5.684, 10.922], [3.877, 10.484, 10.359], [2.179, 8.668, 11.05], [4.724, 9.046, 15.31], [0.16, 10.423, 12.07], [4.271, 0.773, 11.736], [9.584, 6.229, 11.535], [1.808, 2.898, 6.046], [3.081, 8.616, 6.906], [9.818, 9.451, 17.237], [2.573, 9.154, 24.514], [7.891, 0.309, 18.998], [6.074, 9.152, 24.51], [8.278, 8.366, 19.583], [1.024, 6.584, 20.304], [9.556, 2.841, 20.305], [4.324, 2.755, 24.076], [2.394, 2.898, 20.44], [4.095, 1.951, 20.38], [1.761, 2.867, 16.985], [7.324, 5.017, 15.307], [4.326, 4.224, 22.685], [7.826, 4.223, 22.694], [8.719, 4.211, 14.176], [2.582, 6.711, 24.458], [2.724, 0.354, 20.84], [0.823, 4.227, 22.697], [7.823, 2.75, 24.08], [7.156, 5.668, 18.72], [5.965, 0.342, 20.778], [9.573, 6.71, 24.465], [4.26, 6.968, 20.369], [9.687, 9.788, 19.212], [9.998, 4.033, 16.735], [7.306, 2.904, 18.641], [2.682, 5.591, 20.848], [2.577, 3.903, 24.506], [7.828, 1.498, 22.494], [6.41, 9.415, 19.442], [4.332, 6.752, 22.5], [0.816, 1.501, 22.499], [4.054, 3.52, 16.283], [6.076, 5.342, 22.982], [0.821, 9.473, 22.7], [7.826, 6.751, 22.503], [0.76, 7.686, 16.167], [4.322, 9.472, 22.693], [9.572, 3.902, 24.514], [3.022, 4.8, 17.391], [0.729, 1.858, 20.464], [4.325, 8.004, 24.086], [2.434, 9.564, 19.279], [0.823, 8.006, 24.093], [9.574, 5.343, 22.99], [9.626, 0.345, 20.931], [6.075, 1.459, 24.446], [7.824, 8.003, 24.09], [4.322, 1.498, 22.494], [9.634, 5.905, 20.77], [7.826, 9.47, 22.696], [6.075, 6.708, 24.459], [4.474, 8.062, 16.999], [0.822, 2.755, 24.084], [5.963, 5.43, 20.846], [6.075, 10.586, 22.977], [0.826, 6.753, 22.508], [9.572, 9.154, 24.518], [2.572, 10.59, 22.983], [6.071, 3.9, 24.506], [7.757, 6.619, 20.358], [2.633, 8.058, 20.626], [4.821, 1.11, 15.438], [9.226, 9.362, 14.878], [2.572, 1.463, 24.45], [9.572, 10.59, 22.984], [7.824, 1.816, 20.325], [2.577, 5.343, 22.984], [4.316, 3.726, 18.822], [9.57, 1.46, 24.457], [3.939, 6.39, 18.357], [4.436, 8.882, 18.994], [7.231, 7.572, 15.107], [3.849, 1.057, 18.442], [6.089, 7.903, 20.685], [5.995, 2.892, 20.735], [1.623, 6.972, 13.27], [1.357, 9.422, 14.235], [1.947, 5.374, 15.722], [6.115, 4.163, 19.229], [8.145, 8.509, 16.419], [10.512, 6.011, 16.723], [3.167, 1.914, 11.959], [2.511, 9.006, 17.272], [8.955, 6.936, 17.223], [1.241, 5.25, 13.88], [6.47, 8.497, 17.496], [1.015, 8.72, 12.506], [0.934, 9.631, 16.05], [8.268, 0.564, 14.907], [1.184, 5.691, 18.324], [7.378, 4.084, 12.672], [5.828, 6.114, 13.448], [10.925, 3.377, 14.516], [2.253, 0.579, 15.955], [3.518, 1.739, 16.67], [0.603, 8.381, 19.462], [10.022, 5.806, 14.831], [10.165, 5.075, 12.532], [4.228, 10.332, 13.062]]}, "run_times": ["melt and quench of 2 cells with the learned potential PET-MAD, 64 runs (172 atoms): 3,466 to 6,627 s each on 4 vCPUs (AMD EPYC, Intel Xeon).", "r²SCAN relaxation, 128 runs (172 atoms): 137 to 808 s each on 16 vCPUs (AMD EPYC, Intel Xeon).", "HSE06 single point, 4 runs (172 atoms): 474 to 618 s each on 16 vCPUs (AMD EPYC)."]}